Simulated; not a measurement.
{"material": "amorphous In₅₅Zn₃₁Al₁₄ oxide", "family": "amorphous oxide semiconductors", "design": {"base": "In", "second": "Al", "second_percent": 14, "third": "Zn", "third_percent": 31, "fourth": null, "fourth_percent": 0}, "nominal_atomic_percent": {"Al": 5.97, "In": 23.45, "O": 57.36, "Zn": 13.22}, "method": "One cell of this glass, which learned potentials quenched from the melt and DFT then relaxed. One cell's values scatter about the glass's. Springs kept the hot anions from pairing. So fast a quench leaves more disorder than a real glass has, and the composition may really crystallise or unmix. VASP then calculated the cells in r²SCAN+rVV10 at one k-point, without spin. A cell counts as relaxed if no force is over 0.15 eV/Å. A learned potential proposes how the ions follow a strain or a field, and directions in which it slides are pinned. That can leave one cell's modulus a fifth too high. The moduli are Voigt's averages, an upper bound. Neighbours are counted within 1.32 times the cation's usual distance to its three nearest anions, and their means are over the cations. The mean bond length averages each kind of bond's median. The formation energy is from the elements' crystals and molecules, whose runs had their own cutoff and k-meshes, with no correction. The electrons' responses are plain r²SCAN's. ε∞ is from our DFT code, by perturbation theory on a 3×3×3 mesh, with the cells as VASP had relaxed them. The ions' part of κ is VASP's, with Born charges from a finite field at one k-point. The spectrum is VASP's, of independent electrons on a 3×3×3 mesh, with the empty bands raised by HSE06's shift. Tauc's line is fitted where α is 30,000 to 200,000 per cm, and no gap is given where it ends well below the cells' lowest transitions. The index is at 633 nm, from our DFT code's ε∞, with that spectrum's dispersion.", "check_against_measurements": {"summary": "Against measurements on dense films and bulk glasses of oxides and oxynitrides, this method's mean error, and its root-mean-square error in a change, were: density 1% low and 5% (45 cases); Young's modulus 18% low and 21% (29 cases); index 1% high and 3% (34 cases); dielectric constant κ 3% low and 37% (76 cases); Tauc gap 13% low and 23% (31 cases, and 1 with no value). Over amorphous materials of all sorts, they were 1% high and 2% for 50 bond lengths, and 1% high and 13% for 53 coordination numbers. No formation energy or thermal conductivity was compared. Those cases had ε∞ from VASP's finite field at one k-point, so the index and κ with our DFT code's ε∞ haven't been compared with measurements.", "properties": {"density": {"bar": "met", "least_change_taken_as_resolved": "12%"}, "Young's modulus": {"bar": "missed, with an error in a change of 21% (23% among films), against a bar of 11% and 64% for predicting no change", "least_change_taken_as_resolved": "26%"}, "refractive index": {"bar": "missed, with an error in a change of 4.1% among films, against a bar of 3.5% and 19% for predicting no change", "least_change_taken_as_resolved": "7%"}, "dielectric constant κ": {"bar": "missed, with an error in a change of 37% (45% among films), against a bar of 15% and 90% for predicting no change", "least_change_taken_as_resolved": "57%"}, "mean bond length": {"bar": "missed, with an error in a change of 2.7% among films, against a bar of 2% and 22% for predicting no change", "least_change_taken_as_resolved": "4%"}, "mean coordination number": {"bar": "missed, with an error in a change of 13% (15% among films), against a bar of 10% and 69% for predicting no change", "least_change_taken_as_resolved": "17%"}}}, "atoms_in_the_cell": {"Al": 6, "In": 24, "O": 58, "Zn": 13}, "density_g_per_cm3": 5.87, "youngs_modulus_gpa": 83.909, "mean_coordination": 4.86, "mean_bond_length_angstrom": 2.064, "formation_energy_ev_per_atom": -1.898, "static_dielectric_constant": 13.916, "refractive_index": 2.086, "bulk_modulus_gpa": 103.459, "shear_modulus_gpa": 30.74, "electronic_dielectric_constant": 4.097, "hse06_gap_between_levels_at_gamma_ev": 2.153, "failures": [], "structure_from_the_learned_potential": {"cubic_cell_side_angstrom": 11.024, "positions_angstrom": {"Al": [[5.093, 9.582, 7.429], [8.69, 9.792, 10.718], [8.935, 10.492, 8.202], [9.901, 6.888, 4.84], [9.253, 5.315, 8.997], [8.984, 6.916, 0.411]], "In": [[6.848, 1.488, 7.22], [2.811, 0.871, 6.489], [2.128, 5.592, 4.897], [6.737, 4.705, 2.124], [4.875, 10.859, 4.18], [7.641, 1.72, 4.014], [7.861, 9.51, 4.946], [0.152, 0.895, 8.931], [7.715, 2.236, 10.254], [10.92, 3.77, 0.088], [10.311, 2.47, 6.295], [10.349, 9.252, 2.58], [2.712, 9.058, 1.523], [7.874, 4.731, 5.748], [7.875, 7.631, 7.816], [2.387, 8.933, 5.147], [10.301, 3.991, 3.56], [2.35, 9.475, 9.064], [1.538, 0.81, 3.548], [2.208, 3.667, 8.567], [3.189, 3.369, 2.983], [5.525, 7.006, 5.128], [1.23, 6.787, 7.519], [6.097, 7.849, 1.908]], "O": [[7.15, 3.026, 1.02], [6.303, 2.966, 8.65], [5.956, 1.043, 2.791], [0.575, 6.903, 5.46], [10.513, 5.965, 0.565], [7.674, 9.485, 9.203], [2.169, 7.436, 9.502], [4.481, 8.949, 8.988], [5.867, 6.241, 3.256], [8.746, 6.894, 9.69], [0.202, 2.246, 4.445], [10.912, 5.721, 8.62], [8.531, 10.894, 3.368], [1.113, 8.073, 2.39], [8.848, 9.291, 6.866], [8.309, 1.065, 8.633], [9.898, 6.104, 3.279], [4.697, 5.463, 9.609], [10.088, 3.005, 1.794], [2.524, 1.778, 1.97], [10.001, 4.533, 5.605], [1.408, 4.751, 3.078], [8.163, 2.533, 5.99], [3.423, 1.456, 4.576], [7.498, 6.401, 1.137], [10.182, 0.408, 7.078], [3.71, 2.576, 7.371], [0.353, 10.91, 2.124], [5.766, 0.969, 10.682], [3.439, 7.222, 5.152], [3.794, 4.434, 4.545], [2.114, 0.362, 8.36], [1.27, 10.681, 5.29], [6.646, 0.309, 5.423], [6.145, 8.325, 6.763], [4.646, 3.892, 1.562], [6.855, 9.421, 0.693], [8.622, 0.434, 0.425], [9.417, 8.593, 0.83], [1.344, 8.826, 7.204], [4.251, 7.82, 0.872], [1.76, 4.632, 10.507], [9.215, 3.818, 9.891], [10.107, 10.148, 9.518], [3.292, 2.559, 10.098], [2.483, 10.321, 10.965], [9.864, 8.71, 4.501], [5.817, 5.193, 6.336], [8.281, 6.869, 5.61], [7.918, 5.396, 7.851], [3.169, 9.921, 3.345], [5.474, 0.155, 8.062], [7.818, 3.806, 3.732], [2.449, 5.142, 7.043], [6.103, 8.935, 3.883], [0.425, 1.739, 10.774], [0.502, 2.717, 7.932], [3.971, 10.053, 6.134]], "Zn": [[6.053, 4.878, 8.411], [5.88, 10.14, 10.068], [0.857, 6.378, 10.31], [5.41, 2.085, 1.177], [3.803, 4.322, 10.895], [0.519, 6.294, 2.242], [4.727, 1.753, 9.129], [7.256, 10.956, 1.79], [10.232, 1.149, 1.276], [10.806, 9.77, 6.218], [4.278, 4.029, 6.311], [4.155, 7.226, 10.031], [2.317, 1.219, 0.149]]}}, "structure_relaxed_by_dft": {"cubic_cell_side_angstrom": 10.993, "positions_angstrom": {"Al": [[5.062, 9.557, 7.388], [8.666, 9.744, 10.687], [8.905, 10.458, 8.177], [9.87, 6.877, 4.83], [9.237, 5.291, 8.974], [8.965, 6.89, 0.426]], "In": [[6.824, 1.496, 7.197], [2.784, 0.872, 6.465], [2.123, 5.562, 4.9], [6.72, 4.679, 2.111], [4.864, 10.827, 4.176], [7.636, 1.708, 3.987], [7.823, 9.463, 4.939], [0.145, 0.897, 8.905], [7.685, 2.219, 10.236], [10.906, 3.766, 0.097], [10.294, 2.463, 6.267], [10.292, 9.287, 2.596], [2.691, 9.037, 1.511], [7.856, 4.716, 5.731], [7.836, 7.603, 7.802], [2.345, 8.895, 5.068], [10.276, 3.992, 3.543], [2.333, 9.455, 9.024], [1.565, 0.815, 3.516], [2.209, 3.671, 8.554], [3.179, 3.379, 2.984], [5.493, 6.973, 5.111], [1.229, 6.779, 7.504], [6.065, 7.812, 1.897]], "O": [[7.127, 2.983, 1.039], [6.279, 2.944, 8.644], [5.939, 1.041, 2.793], [0.573, 6.883, 5.443], [10.493, 5.946, 0.586], [7.646, 9.449, 9.177], [2.157, 7.427, 9.479], [4.464, 8.922, 8.953], [5.864, 6.212, 3.249], [8.738, 6.876, 9.668], [0.232, 2.251, 4.419], [10.899, 5.688, 8.605], [8.525, 10.846, 3.336], [1.121, 8.099, 2.491], [8.81, 9.257, 6.852], [8.282, 1.06, 8.611], [9.848, 6.094, 3.268], [4.684, 5.443, 9.576], [10.065, 2.995, 1.79], [2.582, 1.771, 1.947], [9.989, 4.526, 5.596], [1.406, 4.748, 3.063], [8.144, 2.53, 5.976], [3.423, 1.475, 4.566], [7.463, 6.37, 1.111], [10.146, 0.411, 7.051], [3.695, 2.564, 7.352], [0.39, 10.888, 2.085], [5.725, 0.932, 10.675], [3.419, 7.201, 5.119], [3.803, 4.433, 4.544], [2.11, 0.38, 8.346], [1.254, 10.654, 5.246], [6.644, 0.299, 5.403], [6.122, 8.3, 6.732], [4.642, 3.903, 1.577], [6.84, 9.365, 0.687], [8.596, 0.419, 0.411], [9.395, 8.564, 0.85], [1.331, 8.814, 7.176], [4.22, 7.781, 0.875], [1.772, 4.634, 10.5], [9.186, 3.801, 9.882], [10.085, 10.103, 9.488], [3.293, 2.569, 10.074], [2.477, 10.287, 10.92], [9.834, 8.692, 4.507], [5.812, 5.18, 6.32], [8.252, 6.854, 5.599], [7.901, 5.372, 7.835], [3.174, 9.917, 3.31], [5.444, 0.161, 8.02], [7.806, 3.793, 3.722], [2.457, 5.14, 7.035], [6.081, 8.906, 3.861], [0.431, 1.746, 10.737], [0.516, 2.714, 7.901], [3.936, 10.014, 6.096]], "Zn": [[6.039, 4.854, 8.39], [5.847, 10.082, 10.046], [0.858, 6.377, 10.303], [5.349, 2.07, 1.184], [3.79, 4.327, 10.891], [0.524, 6.324, 2.261], [4.693, 1.72, 9.103], [7.205, 10.932, 1.755], [10.201, 1.144, 1.255], [10.764, 9.741, 6.186], [4.282, 4.008, 6.307], [4.145, 7.205, 9.987], [2.325, 1.218, 0.132]]}}, "run_times": ["r²SCAN response to a field in our DFT code, 4 runs (101 to 103 atoms): 27 to 34 s each on one H100."]}